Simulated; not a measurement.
{"formula": "TiTa2AlC2", "space_group": "P6_3/mmc", "property": "Bader charges", "method": {"name": "r²SCAN, with Bader's analysis of the density", "program": "our DFT code", "known_error": "In our tests on over 100 crystals, our DFT code's and VASP's mean charges of an element differed by 0.01 e in the median, and by about 0.3 e at most, in perchlorates, where our DFT code's match a calculation with all the electrons."}, "notes": ["A Bader charge is not an oxidation state: in a salt it's usually smaller, and in an alloy it also counts how the atoms share the space.", "Our own script averages the atoms' charges, and gives any maximum of the density on a bond between two like atoms of a non-metal or metalloid to those atoms.", "Electrons between the atoms, as in an electride, count as an atom's unless the density has a maximum there.", "The values leave out spin–orbit coupling."], "values": {"mean_charges_e": {"Ti": 1.74, "Ta": 1.1, "Al": -0.12, "C": -1.91}, "mean_basin_volumes_Å3": {"Ti": 7.9, "Ta": 14.9, "Al": 16.5, "C": 11.7}}, "structure": {"cell": {"a": 3.082, "c": 18.835}, "sites": [["Ti", "2a", 0, 0, 0], ["Ta", "4f", "1/3", "2/3", 0.1317], ["Al", "2b", 0, 0, 0.25], ["C", "4f", "1/3", "2/3", 0.5677]], "relaxed_in": "r²SCAN", "starting_structure": "a calculated one from the Open Quantum Materials Database"}, "ground_state": {"method": "r²SCAN", "program": "our DFT code", "energy_above_hull_meV_per_atom": 0, "magnetic_order": "none"}, "run_times": {"this_property": ["Our DFT code, r²SCAN single point with Bader charges (12 atoms, 768 k-points): 38 s on 4 vCPUs (AMD EPYC)."]}}